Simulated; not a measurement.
{"formula": "CaZn2Ga4", "space_group": "C2/m", "property": "orbital make-up of the electronic states", "method": {"name": "r²SCAN, with Löwdin's projections of the states", "program": "our DFT code", "known_error": "In our tests on 61 crystals, our DFT code and VASP agreed within 0.05 eV on a centre and 1 point on a share nine times in ten, but another choice of orbitals often changes a share by 10 to 60% of itself, and typically moves a centre by 0.1 eV, or by 0.3 for an early metal's d and 0.7 for a metal's p."}, "notes": ["Our DFT code projects the states on free atoms' orbitals, made orthogonal by Löwdin's method, and our own script averages over energy, so counts and shares are approximate.", "A shell's centre is the mean energy of the middle 80% of its filled states, over all its element's atoms, and its marks are the means around their 10% and 90% points. Its count includes its share of the bonds, so a formally empty shell has one too.", "In our tests against measurement (in arXiv:1505.05245 and arXiv:2007.11150), r²SCAN put the d states of Zn and Cd 1.6 to 3.2 eV too high.", "Energies are from the Fermi level, and states are counted down to −17 eV. A shell may have gaps between its marks, so its centre is a mean and needn't be a level. Weight in a distant band can pull a mark far out, and the centre too.", "Densities of states are of both spins, and are converged to about 5%, except beside narrow peaks and in dips. Those at the Fermi level are averaged over about 0.1 eV, so beside a steep edge they take in its tail.", "The rest of the states lies in shells that aren't named, such as most elements' outer s, or in no orbital, as between the atoms. Most metals' empty p shells aren't projected on, so their neighbours' counts and shares take in part of that weight.", "The empty d shell of Ca is projected on for the shares, and not for the counts.", "The d shell of Ca is wide enough to take in part of the neighbours' states, so its weight at the Fermi level can be too high."], "structure": {"cell": {"a": 9.643, "b": 6.541, "c": 4.679, "beta": 118.8}, "sites": [["Ca", "2a", 0, 0, 0], ["Zn", "4i", 0.4597, 0, 0.2081], ["Ga", "8j", 0.199, 0.1952, 0.693]], "relaxed_in": "r²SCAN", "starting_structure": "a calculated one from the Alexandria database"}, "values": {"filled_shells": {"Zn 3d": {"electrons_per_atom": 10.0, "centre_eV": -7.74, "lower_mark_eV": -8.3, "upper_mark_eV": -7.2}, "Ga 4s": {"electrons_per_atom": 1.2, "centre_eV": -6.58, "lower_mark_eV": -9.7, "upper_mark_eV": -2.3}, "Ga 4p": {"electrons_per_atom": 2.5, "centre_eV": -3.39, "lower_mark_eV": -8.1, "upper_mark_eV": -0.8}}, "states_at_the_fermi_level_per_eV_per_atom": 0.19, "mean_states_per_eV_per_atom_in_ranges_from_the_fermi_level": {"−1.5 to 0 eV": 0.35, "−0.3 to 0 eV": 0.2, "0 to 0.3 eV": 0.19, "0 to 1.5 eV": 0.32}, "shares_at_the_fermi_level_percent": {"Ga 4p": 58, "Ca 3d": 11, "Ga 4s": 9, "Zn 3d": 1, "the rest": 21}, "states_at_the_fermi_level_per_eV_per_atom_of_its_element": {"Ca 3d": 0.14, "Zn 3d": 0.007, "Ga 4s": 0.03, "Ga 4p": 0.19}}, "ground_state": {"method": "r²SCAN", "program": "our DFT code", "energy_above_hull_meV_per_atom": 90, "magnetic_order": "none"}, "notes_on_the_results": {"notes": ["Within 1.5 eV of the Fermi level the density of states, per eV and atom and averaged over about 0.1 eV, is highest (0.46) at −1.35 eV. Within 1.5 eV of the Fermi level it is lowest (0.18) at +0.05 eV."]}, "run_times": {"this_property": ["Our DFT code, r²SCAN single point with density of states, 2 runs (7 atoms, 441 k-points, 2,704-point k-mesh for the density of states): 27 to 34 s each on 16 vCPUs (Intel Xeon).", "Of these, the runs added for the analysis of the shells (methods run: r²SCAN) used 9.1 vCPU-minutes.", "Of these, the runs added for the analysis of the Fermi level (methods run: r²SCAN) used 7.2 vCPU-minutes.", "A calculation may also rest on runs that weren't added for it."]}}